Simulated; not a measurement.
{"series": "on Si(100)-(2×1), with one OH and one H on each dimer, and every OH on the same side of the row: Hf(NEtMe)₄ loses one NEtMe after another, the first as it arrives from the gas", "what_changes": "the number of ligands already lost", "about": "These values are gathered from the members' own records, and the series may have further members that aren't given here. A pair of members is compared in the methods that have both. The methods disagree on it if two put it in opposite orders, each by more than any stated margin, and it's otherwise too close to tell if one is within that margin. Signs are counted likewise. A percentage is null where the mean size is within the margin. Agreement between methods doesn't show that they're right.", "quantities": [{"quantity": "the reaction energy, in eV", "methods_and_checks": [{"for": ["0"], "about": "Plane-wave PAW DFT on slabs in the DFT code, with no zero-point terms. A learned potential proposed the structures, r²SCAN+rVV10 converged them, and any other method is a single point on those. This sort of step missed our check against measurements. Against 4 measured apparent activation energies, of silanes with silica's OH and of water with Al–CH₃, with zero-point terms added, r²SCAN+rVV10 was off by 0.27 eV on average (31% of their mean size), and too low in 2. On the same structures the error was 0.26 eV (30%) in HSE06-D3(BJ), 0.28 eV (33%) in rev-vdW-DF2, 0.48 eV (56%) in RPBE. Of 5 differences over 0.3 eV between those cases, r²SCAN+rVV10 had the right sign in 3, and was off by 0.45 eV (55%) on average. One reference was measured in supercritical CO₂, and one is our slope through two measured rates. No barrier of a metal precursor, or on a nitride, was checked. As a rough test of energies, one molecule's ligand exchanges in r²SCAN+rVV10 released this share of a whole cycle's measured heat, which includes the film's condensation: 72% for Al₂O₃. RPBE has no dispersion term, so can put a state that dispersion binds, as it does a large adsorbed molecule, far too high. The methods' agreement is therefore also counted without it. A value “on a cluster” is a hybrid's on the slab, corrected to the named method on a cluster that is cut from it, and so isn't independent of that hybrid's."}, {"for": ["1"], "about": "Plane-wave PAW DFT on slabs in the DFT code, with no zero-point terms. A learned potential proposed the structures, r²SCAN+rVV10 converged them, and any other method is a single point on those. This sort of step missed our check against measurements. Against 4 measured apparent activation energies, of silanes with silica's OH and of water with Al–CH₃, with zero-point terms added, r²SCAN+rVV10 was off by 0.27 eV on average (31% of their mean size), and too low in 2. On the same structures the error was 0.26 eV (30%) in HSE06-D3(BJ), 0.28 eV (33%) in rev-vdW-DF2, 0.48 eV (56%) in RPBE. Of 5 differences over 0.3 eV between those cases, r²SCAN+rVV10 had the right sign in 3, and was off by 0.45 eV (55%) on average. One reference was measured in supercritical CO₂, and one is our slope through two measured rates. No barrier of a metal precursor, or on a nitride, was checked. As a rough test of energies, one molecule's ligand exchanges in r²SCAN+rVV10 released this share of a whole cycle's measured heat, which includes the film's condensation: 72% for Al₂O₃. RPBE has no dispersion term, so can put a state that dispersion binds, as it does a large adsorbed molecule, far too high. The methods' agreement is therefore also counted without it."}], "members": [{"member": "0", "note": "Its own record lists a doubt.", "r²SCAN+rVV10": -1.75, "HSE06-D3(BJ)": -1.88, "rev-vdW-DF2": -1.67, "RPBE": -0.81}, {"member": "1", "note": "Its own record lists a doubt. Its step draws two distant sites together, and its energies may be far lower at a closer pair.", "r²SCAN+rVV10": -0.13, "HSE06-D3(BJ)": -0.15, "rev-vdW-DF2": -0.15, "RPBE": -0.95, "ωB97M-V": -0.12}], "agreement": {"margin": 0.03, "all methods but RPBE": {"on_each_member's_sign": {"agree": 2, "disagree": 0}, "on_each_pair's_order": {"agree": 1, "disagree": 0}}, "all methods": {"on_each_member's_sign": {"agree": 2, "disagree": 0}, "on_each_pair's_order": {"agree": 0, "disagree": 1}}, "HSE06-D3(BJ) against r²SCAN+rVV10": {"on_each_member's_sign": {"agree": 2, "disagree": 0}, "on_each_pair's_order": {"agree": 1, "disagree": 0}, "mean_difference": -0.075, "mean_absolute_difference_as_percent_of_the_mean_size": 8.0, "mean_absolute_difference_in_changes_between_members_as_percent_of_their_mean_size": 6.8}, "rev-vdW-DF2 against r²SCAN+rVV10": {"on_each_member's_sign": {"agree": 2, "disagree": 0}, "on_each_pair's_order": {"agree": 1, "disagree": 0}, "mean_difference": 0.03, "mean_absolute_difference_as_percent_of_the_mean_size": 5.3, "mean_absolute_difference_in_changes_between_members_as_percent_of_their_mean_size": 6.2}, "RPBE against r²SCAN+rVV10": {"on_each_member's_sign": {"agree": 2, "disagree": 0}, "on_each_pair's_order": {"agree": 0, "disagree": 1}, "mean_difference": 0.06, "mean_absolute_difference_as_percent_of_the_mean_size": 93.6, "mean_absolute_difference_in_changes_between_members_as_percent_of_their_mean_size": 108.6}}}]}